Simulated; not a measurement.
{"fragment": "SiH3SiH2", "formula": "Si2H5", "covered_by": "acac*, 3 in the cell, or 1.9 a nm²", "abbreviations": {"acac": "acetylacetonate, C5H7O2"}, "face": "NiSi(111)", "about": "Part of a network of reactions for the thermal atomic layer deposition of NiSi on itself. The slab was cut from the crystal at rev-vdW-DF2's lattice (a = 5.156, b = 3.364, c = 5.600 Å), and is 8.2 Å thick, with its lowest 57% of atoms held and Ni and Si outermost. In rev-vdW-DF2 it had the lowest surface energy, by only 1 to 3%, of 39 endings of 9 low-index faces that aren't polar, each in its smallest cell, at chemical potentials midway between those of the film's equilibria with its two neighbouring solids. In rev-vdW-DF2's tests of this slab with Cl, CO and an adatom, a finer k-mesh than the energies' moved an energy of adsorption by up to 0.01 eV (0.8%), a wider cell (where the site was the same) by 0.009 eV (0.7%), and more held layers by 0.03 eV (2.3%), where the percentages are of those energies' mean size.", "method": "Plane-wave PAW DFT in our DFT code. rev-vdW-DF2 made the structures and vibrations, from starts that learned potentials proposed, and r²SCAN+rVV10, optB88-vdW and RPBE are single points on those structures. optB88-vdW is close kin to rev-vdW-DF2, so their agreement shows little. RPBE has no dispersion, so it binds large fragments too weakly, to the slab and to each other. A star marks what is adsorbed. Energies are electronic, with no zero-point energy unless they say so. PET-MAD ran with D3 dispersion. The slab is Ni56Si64, with its lowest 68 atoms held, in a cell of 1.54 nm² by 27.5 Å, with a dipole correction. Its k-mesh is 2×2 shifted for structures and 3×3 shifted for energies, which are extrapolated from a Gaussian smearing of 0.2 eV. Each energy had a search for lower electronic states. rev-vdW-DF2's also tested for a magnet, and the other methods have spin only where it found one. In a bond or a structure the slab's atoms are marked (s) and the layer's (l), and z is from the slab's highest atom under the layer alone. Atoms count as bonded within 1.22 times the sum of their covalent radii plus 0.1 Å, and hollows of different stacking aren't told apart. Wavenumbers are with the slab held still, so by the reduced mass the stretch of a bond to one of its atoms is too low, by up to about half where that atom is much the lighter. The layer is held still too, so the stretch of a heavy atom's bond to one of its light atoms can be several times too low. The layer's copies are spectators, and whatever the equation names is added to them. Every structure has that same count, which stay whole on the slab but are arranged anew, and its energy is taken against the layer alone, as its own search arranged it, which needn't be the lowest way. What is added can squeeze the spectators into the rest of a small cell, which can cost more than on a wide face at this coverage. Only a metal atom that is added, bare or in a complex, may bond to spectators, and not if one of its ligands is their like. Any other bond to one counts as another species, and so as another step. Whether such a layer would form, or last at a process's temperature, isn't tested here.", "the_layer_alone_in_rev-vdW-DF2": {"copies_by_their_bonds": {"C to 1 Ni; C to 1 Si; O to 1 Si (×2)": 2, "C to 1 Si (×2); O to 1 Ni; O to 1 Si": 1}}, "known_errors": ["Against 9 binding energies of H, O and small molecules on Ru, Rh and Ir, derived from measurements, the mean absolute error was 0.33 eV (29% of the mean size) in rev-vdW-DF2, 0.49 (43%) in r²SCAN+rVV10, 0.33 (29%) in optB88-vdW and 0.29 (25%) in RPBE. In rev-vdW-DF2, all of them were too strong. RPBE's error is mostly that of NH₃ and two alkanes, which it binds too weakly or not at all. In rev-vdW-DF2, 7 differences between them of over 0.2 eV (0.61 on average) were 25% off, and 100% had the right sign. So rev-vdW-DF2 missed our pass mark (0.2 eV and 25%, with differences under 50% off and 85% right in sign). Trends between faces are barely tested. No measured case had a halogen, a precursor or a large ligand, or was on Mo or a compound.", "That check is of clean faces. Among spectators only two values were checked, water's binding among O on Ru and CO's barrier to burning among O on Rh (with 0.44 of a layer, against the measured 0.5), and the mean absolute error was 0.18 eV (20% of the mean size) in rev-vdW-DF2, 0.33 (37%) in r²SCAN+rVV10, 0.18 (21%) in optB88-vdW and 0.27 (30%) in RPBE. These are too few for a pass.", "A lower arrangement may exist. A fragment that is no step's reactant has seldom had such a start.", "Of 161 random states and tops on covered faces, a search twice as long from another seed found one lower by over 0.1 eV for 29 (18%), by 1.12 eV at most, and only a higher one for 25. It found one for 1 of the 2 that had none.", "In 14 random cases with no spin in the narrower cells, VASP's r²SCAN+rVV10 gave the saddles' heights over their two ends within 0.008 eV of this program's on average (1.0% of their mean size), and 0.04 eV at worst."], "search": "The learned potential PET-MAD relaxed 64 starts, and then 32 changes to the lowest. Some were set aside, as it bonded to a spectator (3 starts); one of the slab's atoms left its site (1 start); it broke up (1 start). Another learned potential relaxed the lowest again. DFT relaxed 4 of the proposed structures.", "reaction": "2 SiH4(g) → SiH3SiH2* + 1.5 H2(g)", "its_energy_eV": {"covered": {"rev-vdW-DF2": -0.78, "r²SCAN+rVV10": -0.87, "optB88-vdW": -0.82, "RPBE": 0.03, "range": "0.90 eV, 144% of their mean size (0.09 eV without RPBE)", "signs": "too near zero to tell"}, "clean": {"rev-vdW-DF2": -0.99, "r²SCAN+rVV10": -1.07, "optB88-vdW": -1.01, "RPBE": -0.38}}, "rise_from_the_clean_face_eV": {"rev-vdW-DF2": 0.21, "r²SCAN+rVV10": 0.2, "optB88-vdW": 0.18, "RPBE": 0.41, "range": "0.23 eV, 92% of their mean size (0.03 eV without RPBE)", "signs": "agree"}, "in_rev-vdW-DF2": {"bonded": "Si to 1 Si", "bonded_on_the_clean_face": "Si to 1 Si", "bonds_to_the_slab_Å": {"Si1–Si(s)": [2.39]}, "own_bonds_Å": {"Si1–H2": 1.5, "Si1–H3": 1.5, "Si1–Si4": 2.36, "Si4–H5": 1.5, "Si4–H6": 1.49, "Si4–H7": 1.5}, "bader_charge_e": -0.05, "bader_charges_e": {"Si1": 1.29, "H2": -0.62, "H3": -0.64, "Si4": 1.87, "H5": -0.65, "H6": -0.65, "H7": -0.65}, "work_function_eV": {"the_layer_alone": 3.85, "with_it": 3.95}, "wavenumbers_cm-1": "63 79 97 117 181 243 359 419 470 484 631 662 850 889 918 922 2092 2105 2132 2148 2155", "to_the_nearest_spectators_Å": ["Si1–H(l) 2.68", "Si4–H(l) 3.14", "Si4–H(l) 3.42"], "structure_Å": "Si1 0.00 0.00 2.31; H2 -0.48 1.40 2.57; H3 -1.18 -0.90 2.54; Si4 1.49 -0.56 4.06; H5 1.31 -1.99 4.46; H6 2.93 -0.37 3.72; H7 1.19 0.29 5.25; Si(s) 0.78 -0.20 0.06; H(l) 1.95 1.80 2.67; H(l) 2.71 -2.70 2.10; H(l) 0.42 -3.47 2.60"}, "notes": ["Some of the clean face's values are from a cell of another width."], "run_times": ["a search for a fragment's layers with the learned potential PET-MAD (190 atoms): 1,984 s on 16 vCPUs (AMD EPYC).", "anneals by molecular dynamics, and relaxations with a learned potential, and not DFT (162 atoms): 159 s on one shared H100.", "relaxations with a learned potential, and not DFT, 2 runs (162 to 169 atoms): 2 s each on one shared H100.", "rev-vdW-DF2 relaxation of a slab in our DFT code, 8 runs (162 to 169 atoms): 160 to 1,558 s each on 16 vCPUs (AMD EPYC, Intel Xeon).", "rev-vdW-DF2 single point on a slab in our DFT code, with a search for lower electronic states, 4 runs (162 to 169 atoms): 80 to 1,013 s each on 16 vCPUs (AMD EPYC, Intel Xeon).", "a search for a fragment's poses with the learned potential PET-MAD (127 atoms): 267 s on 16 vCPUs (AMD EPYC).", "a search for a fragment's poses among spectators with the learned potential PET-MAD (169 atoms): 692 s on 16 vCPUs (AMD EPYC).", "r²SCAN+rVV10 single point on a slab in our DFT code, with a search for lower electronic states, 2 runs (162 to 169 atoms): 442 to 1,746 s each on 16 vCPUs (AMD EPYC, Intel Xeon).", "optB88-vdW single point on a slab in our DFT code, with a search for lower electronic states, 2 runs (162 to 169 atoms): 122 to 226 s each on 16 vCPUs (AMD EPYC, Intel Xeon).", "RPBE single point on a slab in our DFT code, with a search for lower electronic states, 2 runs (162 to 169 atoms): 87 to 111 s each on 16 vCPUs (AMD EPYC, Intel Xeon).", "rev-vdW-DF2 force constants of an adsorbate by finite differences in our DFT code, 2 runs (169 atoms): 1,258 to 1,937 s each on 16 vCPUs (Intel Xeon)."]}